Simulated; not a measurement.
{"formula": "Rh3Zn2Si2", "space_group": "R-3m", "property": "optical response and colour of a metal", "method": {"name": "r²SCAN", "program": "dft", "known_error": "In our tests on 21 metals, its reflectance near 633 nm missed the measured one by 4 percentage points in the median, but by 19 to 28 in copper, TiN and AuAl₂, and in an earlier test by 38 in VN."}, "notes": ["The spectrum is that of independent particles, without local fields or spin–orbit coupling. The free electrons' damping isn't calculated, but taken as 0.1 eV. The transitions between bands are smeared by 0.1 eV, and their lifetimes, which would smooth peaks and dips, are left out.", "A reflectance is a flat surface's at normal incidence, and the colour is that of its mirror reflection in daylight. They and ε are means over polarisations. The film is free-standing and has that mean ε, and the sunlight is AM1.5G. The sphere is far smaller than the wavelength, and a value for a range is a mean over photon energy.", "The lowest plasmon is taken as the first energy at which ε₁ rises through zero with an ε₂ under 2, or under 5 if that zero is sharp. The strongest peak of energy loss can lie far higher. Over 8 eV ε₁ often grazes zero, so the plasmon can be many eV wide, and another zero could have counted. Its energy hasn't been tested against measurement."], "structure": {"cell": {"a": 4.078, "c": 20.482}, "sites": [["Rh", "3a", 0, 0, 0], ["Rh", "6c", 0, 0, 0.261], ["Zn", "6c", 0, 0, 0.1341], ["Si", "6c", 0, 0, 0.3847]], "relaxed_in": "r²SCAN", "starting_structure": "a calculated one from the Alexandria database"}, "values": {"unscreened_plasma_energy_of_free_electrons_eV": 5.6, "least_unscreened_plasma_energy_over_polarisations_eV": 4.37, "polarisation_of_plasmon_and_onset": "across c", "lowest_plasmon_eV": 19.88, "interband_onset_eV": null, "reflectance_percent": {"450 nm": 49, "550 nm": 57, "633 nm": 50, "650 nm": 51}, "permittivity_at_633_nm": {"ε1": 1.5, "ε2": 17}, "interband_ε2": {"0.5 eV": 56, "0.75 eV": 25, "1 eV": 19, "1.25 eV": 10, "1.5 eV": 11, "2 eV": 18, "3 eV": 7.4, "5 eV": 8.2}, "colour_CIELAB": {"L*": 79, "a*": -6, "b*": 6, "C*": 9}, "sunlight_absorbed_by_an_opaque_piece_percent": 41, "daylight_through_a_10_nm_film_percent": 25, "width_of_hyperbolic_range_eV": 0.0, "absorption_of_a_small_sphere_in_water_um2_per_um3": {"400 to 700 nm": 21, "700 to 1350 nm": 7.7}, "mean_interband_ε2_from_800_to_2500_nm": 22}, "ground_state": {"method": "r²SCAN", "program": "dft", "energy_above_hull_meV_per_atom": 72, "magnetic_order": "none"}, "notes_on_the_results": {"notes": ["The free electrons' plasma energy is 5.60 eV (6.1 across c and 4.4 along c). The plasmon is given for light polarised across c, where the crystal conducts best. That polarisation's ε₁ first rises through zero at 1.53 eV, but with an ε₂ of 13 that is too damped to count as a plasmon. The lowest zero that is sharp, or has little loss, is the plasmon at 19.88 eV.", "Up to 8 eV, the mean ε₂ of the transitions between bands has local peaks of 20 at 2.1 eV and 8.7 at 4.7 eV. For light polarised across c, the ε₂ of the transitions between bands is already over 1 at 0.3 eV, the lowest energy that is looked at, so no onset is given. A clear window, in which it stays under 1 just above the plasmon, is looked for only where the plasmon lies under 5 eV.", "At 633 nm, by axis, ε is −0.34 + 16i across c and 5.2 + 19i along c.", "Between 0.5 and 5 eV, a small sphere of it in water absorbs with its most prominent peak at 3.00 eV, where its cross-section for each volume is 37 μm² per μm³ and ε is −2.4 + 7.4i for the polarisation that absorbs most. By 5 eV that cross-section has risen further, to 45. The sphere's plasmon needs ε₁ near −3.5 and a small ε₂.", "From 1.71 eV to 1.98 eV, ε₁ is negative for one polarisation and positive for another, and that is the widest of several such stretches. But to count as hyperbolic it has to be larger in size than ε₂ in both, and no such range is 0.05 eV wide. Within that stretch it comes nearest at 1.84 eV, where ε is −2.2 + 17i across c and 5.8 + 18i along c."]}, "run_times": {"this_property": ["r²SCAN single point with independent-particle optics (7 atoms, 784 k-points, 89 bands, k·p interpolation between the k-points): 78 s on 4 vCPUs (Intel Xeon)."]}}